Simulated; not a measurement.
{"formula": "Na2Tl3I3Br2", "space_group": "I4/mmm", "property": "band gap", "method": {"name": "HSE06, without phonons or spin–orbit coupling, but for the values that name the coupling", "program": "dft", "known_error": "In our tests on ten halides of Tl or Pb, HSE06 without spin–orbit coupling missed the measured gap by 0.3 eV on average, either way."}, "notes": ["The change that spin–orbit coupling makes to the gap is from HSE06 made self-consistent with it.", "In our tests on five halides of Tl or Pb, HSE06's gap with the coupling was 0.4 to 1.0 eV narrower than the measured one.", "Coordinates of k are in the reciprocal axes of the conventional cell."], "values": {"band_gap_eV": 2.92, "gap_type": "direct", "valence_top_at": "zone-boundary point k = (0.5, 0, 0.5)", "conduction_bottom_at": "zone-boundary point k = (0.5, 0, 0.5)", "least_direct_gap_eV": 2.92, "band_gap_with_spin_orbit_eV": 2.56, "least_direct_gap_with_spin_orbit_eV": 2.56}, "structure": {"cell": {"a": 5.011, "c": 31.318}, "sites": [["Na", "4d", 0, 0.5, 0.25], ["Tl", "2a", 0, 0, 0], ["Tl", "4e", 0, 0, 0.3927], ["I", "2b", 0, 0, 0.5], ["I", "4e", 0, 0, 0.1142], ["Br", "4e", 0, 0, 0.2877]], "relaxed_in": "r²SCAN+rVV10", "starting_structure": "a calculated one from the Alexandria database"}, "ground_state": {"method": "r²SCAN+rVV10", "program": "dft", "energy_above_hull_meV_per_atom": 104, "band_gap_eV": 2.56, "band_gap_with_spin_orbit_eV": 2.2, "magnetic_order": "none"}, "run_times": {"this_property": ["HSE06 single point with band energies (10 atoms, 25 k-points, bands at 1 k-point): 19 s on 16 vCPUs (Intel Xeon).", "HSE06+SOC single point with band energies (10 atoms, 25 k-points, bands at 1 k-point): 83 s on 32 vCPUs (Intel Xeon).", "Together these used 49 vCPU-minutes."]}}